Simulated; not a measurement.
{"formula": "C3H7N3O3S", "space_group": "P2_1/c", "property": "electric field gradients and quadrupole couplings", "method": {"name": "r²SCAN+rVV10", "program": "dft", "known_error": "In our tests on 74 crystals, 83 quadrupole couplings of various elements lay typically 10% from the measured ones, and within 25% four times in five, though small ones can be far off."}, "notes": ["The gradients are for atoms at rest. Vzz is the tensor's principal value of largest size. A coupling is the size of eQVzz/h, for the isotope's tabulated quadrupole moment Q (Stone, IAEA, INDC(NDS)-0833, 2021). A site's number counts its element's sites in the structure's order.", "Our tests had no ²H, and no ¹⁴N in a molecule. Where water or a CH₃, NH₃ or NH₄ group turns, a measured coupling is an average, and can be far smaller.", "The remaining notes are on the crystal's structure and ground state.", "In a crystal of molecules, the gap in r²SCAN+rVV10 was typically 35 to 45% narrower than by G₀W₀ in our tests."], "structure": {"cell": {"a": 5.431, "b": 7.116, "c": 16.61, "beta": 94.6}, "sites": [["C", "4e", 0.0195, 0.2423, 0.4677], ["C", "4e", 0.0544, 0.1804, 0.3417], ["C", "4e", 0.3667, 0.6083, 0.37], ["H", "4e", 0.0614, 0.2445, 0.5322], ["H", "4e", 0.1209, 0.133, 0.2856], ["H", "4e", 0.1808, 0.6582, 0.3777], ["H", "4e", 0.2637, 0.6654, 0.6966], ["H", "4e", 0.3198, 0.0707, 0.4292], ["H", "4e", 0.366, 0.5165, 0.3174], ["H", "4e", 0.448, 0.5372, 0.4237], ["O", "4e", 0.2031, 0.2355, 0.1649], ["O", "4e", 0.4261, 0.5963, 0.7818], ["O", "4e", 0.4387, 0.0778, 0.5758], ["N", "4e", 0.1409, 0.7135, 0.65], ["N", "4e", 0.1672, 0.6727, 0.5714], ["N", "4e", 0.1603, 0.1507, 0.4159], ["S", "4e", 0.4474, 0.1955, 0.6488]], "relaxed_in": "r²SCAN+rVV10", "starting_structure": "a measured one from the Crystallography Open Database"}, "values": {"sites": {"C1": {"Vzz_1e21_V_per_m2": -2.9, "asymmetry": 0.17}, "C2": {"Vzz_1e21_V_per_m2": -2.81, "asymmetry": 0.52}, "C3": {"Vzz_1e21_V_per_m2": 1.99, "asymmetry": 0.08}, "H1": {"Vzz_1e21_V_per_m2": 2.75, "asymmetry": 0.08, "isotope": "2H", "quadrupole_coupling_size_MHz": 0.19, "highest_NQR_line_MHz": 0.146}, "H2": {"Vzz_1e21_V_per_m2": 2.67, "asymmetry": 0.07, "isotope": "2H", "quadrupole_coupling_size_MHz": 0.185, "highest_NQR_line_MHz": 0.142}, "H3": {"Vzz_1e21_V_per_m2": 2.74, "asymmetry": 0.03, "isotope": "2H", "quadrupole_coupling_size_MHz": 0.189, "highest_NQR_line_MHz": 0.144}, "H4": {"Vzz_1e21_V_per_m2": 2.42, "asymmetry": 0.18, "isotope": "2H", "quadrupole_coupling_size_MHz": 0.167, "highest_NQR_line_MHz": 0.133}, "H5": {"Vzz_1e21_V_per_m2": 2.29, "asymmetry": 0.13, "isotope": "2H", "quadrupole_coupling_size_MHz": 0.159, "highest_NQR_line_MHz": 0.124}, "H6": {"Vzz_1e21_V_per_m2": 2.69, "asymmetry": 0.02, "isotope": "2H", "quadrupole_coupling_size_MHz": 0.186, "highest_NQR_line_MHz": 0.141}, "H7": {"Vzz_1e21_V_per_m2": 2.79, "asymmetry": 0.05, "isotope": "2H", "quadrupole_coupling_size_MHz": 0.193, "highest_NQR_line_MHz": 0.147}, "O1": {"Vzz_1e21_V_per_m2": 12.2, "asymmetry": 0.04, "isotope": "17O", "quadrupole_coupling_size_MHz": 7.54, "highest_NQR_line_MHz": 2.26}, "O2": {"Vzz_1e21_V_per_m2": 12.6, "asymmetry": 0.1, "isotope": "17O", "quadrupole_coupling_size_MHz": 7.83, "highest_NQR_line_MHz": 2.34}, "O3": {"Vzz_1e21_V_per_m2": 12.4, "asymmetry": 0.03, "isotope": "17O", "quadrupole_coupling_size_MHz": 7.69, "highest_NQR_line_MHz": 2.31}, "N1": {"Vzz_1e21_V_per_m2": 5.33, "asymmetry": 0.48, "Vzz_axis": "at 74° to the line to its nearest atom, an H", "isotope": "14N", "quadrupole_coupling_size_MHz": 2.63, "highest_NQR_line_MHz": 2.29}, "N2": {"Vzz_1e21_V_per_m2": -9.59, "asymmetry": 0.64, "Vzz_axis": "at 35° to its shortest bond (to C)", "isotope": "14N", "quadrupole_coupling_size_MHz": 4.74, "highest_NQR_line_MHz": 4.32}, "N3": {"Vzz_1e21_V_per_m2": 3.09, "asymmetry": 0.62, "Vzz_axis": "at 90° to the line to its nearest atom, an H", "isotope": "14N", "quadrupole_coupling_size_MHz": 1.53, "highest_NQR_line_MHz": 1.38}, "S": {"Vzz_1e21_V_per_m2": -2.1, "asymmetry": 0.61, "isotope": "33S", "quadrupole_coupling_size_MHz": 3.52, "highest_NQR_line_MHz": 1.87}}}, "ground_state": {"method": "r²SCAN+rVV10", "program": "dft", "energy_above_hull_meV_per_atom": 194, "magnetic_order": "none"}, "notes_on_the_results": {"notes": ["By Löwdin's projections, N1's p orbital along the axis of Vzz holds 1.08 electrons, and the two across it 1.38 each on average; N2's p orbital along the axis of Vzz holds 1.55 electrons, and the two across it 1.09 each on average; N3's p orbital along the axis of Vzz holds 1.18 electrons, and the two across it 1.39 each on average. These counts move charge from anions to cations, so they compare only between sites with like neighbours, and to about 0.03 electron. In our tests such counts followed large changes of a gradient, but not always those of about 10%.", "The remaining notes are on the crystal's structure and ground state.", "Its volume ends 6% smaller than in the measured structure from which it began. The calculation leaves out thermal and zero-point expansion.", "Another structure of this formula, a measured one (COD 7207139) in space group P2_1/c too, made of separate C₃H₃O₃N₂S and NH₄ groups, lies 26 meV per atom below the crystal."]}, "run_times": {"this_property": ["r²SCAN+rVV10 single point with electric field gradients (68 atoms, 72 k-points): 28 s on 16 vCPUs (Intel Xeon).", "r²SCAN+rVV10 single point (68 atoms, 72 k-points): 30 s on 16 vCPUs (AMD EPYC).", "Together these used 15 vCPU-minutes."]}}